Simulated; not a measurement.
{"series": "Core levels of the products of the adsorption of the hydrogen halides on bare β-Si₃N₄(10-10)", "what_changes": "the halogen", "about": "These values are gathered from the members' own records, and the series may have further members that aren't given here. A pair of members is compared in the methods that have both. The methods disagree on it if two put it in opposite orders, each by more than any stated margin, and it's otherwise too close to tell if one is within that margin. Signs are counted likewise. A percentage is null where the mean size is within the margin. Agreement between methods doesn't show that they're right.", "quantities": [{"quantity": "shift of the named atom's line from the free molecule's, in eV", "methods_and_checks": ["Plane-wave PAW DFT in VASP 6.6.1, as the difference of total energies with and without a core hole, corrected on a surface for the hole's periodic images. Each functional takes the same structure, which r²SCAN+rVV10 in our DFT code relaxed, mostly from a learned potential's proposal. Each element's binding energies are tied to one measured line, so the functionals' agreement on their size shows little, and it's their changes between members that test them. The runs have a frozen core, and on our test molecules r²SCAN's 2p shifts of Al, Si, P and S were on average 6 to 7% larger than all-electron PySCF's, by up to 0.6 eV, and some metals' were off by as large a share or more. A small shift whose initial- and final-state parts nearly cancel can be off by a larger one. A member with unlike atoms of an element gives the sort that its note names. Unless the quantity names an element, that atom can be of another element from one member to the next, as the one that binds comes first. Outside metals each face has its own zero, its vacuum level, so a change of binding energy between faces includes that of their potentials, and spectra wouldn't show it as it stands. Members can differ in their site and coverage, and their own records have the known errors."], "members": [{"member": "HF", "note": "1s of F, bonded to Si of the surface; counted from free HF's F bonded to H; its sort is unchecked against measurements", "r²SCAN": -2.18, "HSE06": -2.23, "PBEsol": -2.21}, {"member": "HCl", "note": "2p3/2 of Cl, bonded to Si of the surface; counted from free HCl's Cl bonded to H; its sort is unchecked against measurements", "r²SCAN": -1.94, "HSE06": -1.94, "PBEsol": -1.96}, {"member": "HBr", "note": "3d5/2 of Br, bonded to Si of the surface; counted from free HBr's Br bonded to H; its sort is unchecked against measurements", "r²SCAN": -1.83, "HSE06": -1.82, "PBEsol": -1.84}], "agreement": {"margin": 0.1, "all methods": {"on_each_member's_sign": {"agree": 3, "disagree": 0}, "on_each_pair's_order": {"agree": 3, "disagree": 0}}, "HSE06 against r²SCAN": {"on_each_member's_sign": {"agree": 3, "disagree": 0}, "on_each_pair's_order": {"agree": 3, "disagree": 0}, "mean_difference": -0.0133, "mean_absolute_difference_as_percent_of_the_mean_size": 1.0, "mean_absolute_difference_in_changes_between_members_as_percent_of_their_mean_size": 17.1}, "PBEsol against r²SCAN": {"on_each_member's_sign": {"agree": 3, "disagree": 0}, "on_each_pair's_order": {"agree": 3, "disagree": 0}, "mean_difference": -0.02, "mean_absolute_difference_as_percent_of_the_mean_size": 1.0, "mean_absolute_difference_in_changes_between_members_as_percent_of_their_mean_size": 5.7}}}, {"quantity": "shift from the substrate's own line, of a surface atom that the species has changed, in eV", "methods_and_checks": ["Plane-wave PAW DFT in VASP 6.6.1, as the difference of total energies with and without a core hole, corrected on a surface for the hole's periodic images. Each functional takes the same structure, which r²SCAN+rVV10 in our DFT code relaxed, mostly from a learned potential's proposal. Each element's binding energies are tied to one measured line, so the functionals' agreement on their size shows little, and it's their changes between members that test them. The runs have a frozen core, and on our test molecules r²SCAN's 2p shifts of Al, Si, P and S were on average 6 to 7% larger than all-electron PySCF's, by up to 0.6 eV, and some metals' were off by as large a share or more. A small shift whose initial- and final-state parts nearly cancel can be off by a larger one. A member with unlike atoms of an element gives the sort that its note names. Unless the quantity names an element, that atom can be of another element from one member to the next, as the one that binds comes first. Outside metals each face has its own zero, its vacuum level, so a change of binding energy between faces includes that of their potentials, and spectra wouldn't show it as it stands. Members can differ in their site and coverage, and their own records have the known errors."], "members": [{"member": "HF", "note": "2p3/2 of surface Si bonded to 3 N, and to F of the species; its sort is unchecked against measurements", "r²SCAN": 0.85, "HSE06": 0.87, "PBEsol": 0.8}, {"member": "HCl", "note": "2p3/2 of surface Si bonded to 3 N, and to Cl of the species; its sort is unchecked against measurements", "r²SCAN": 0.7, "HSE06": 0.72, "PBEsol": 0.66}, {"member": "HBr", "note": "2p3/2 of surface Si bonded to 3 N, and to Br of the species; its sort is unchecked against measurements", "r²SCAN": 0.62, "HSE06": 0.65, "PBEsol": 0.6}], "agreement": {"margin": 0.1, "all methods": {"on_each_member's_sign": {"agree": 3, "disagree": 0}, "on_each_pair's_order": {"agree": 2, "disagree": 0, "too_close_to_tell": 1}}, "HSE06 against r²SCAN": {"on_each_member's_sign": {"agree": 3, "disagree": 0}, "on_each_pair's_order": {"agree": 2, "disagree": 0, "too_close_to_tell": 1}, "mean_difference": 0.0233, "mean_absolute_difference_as_percent_of_the_mean_size": 3.2, "mean_absolute_difference_in_changes_between_members_as_percent_of_their_mean_size": 4.3}, "PBEsol against r²SCAN": {"on_each_member's_sign": {"agree": 3, "disagree": 0}, "on_each_pair's_order": {"agree": 2, "disagree": 0, "too_close_to_tell": 1}, "mean_difference": -0.0367, "mean_absolute_difference_as_percent_of_the_mean_size": 5.1, "mean_absolute_difference_in_changes_between_members_as_percent_of_their_mean_size": 13.0}}}]}